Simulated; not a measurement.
{"formula": "Y5Ag2Ga2", "space_group": "Cmce", "property": "optical response and colour of a metal", "method": {"name": "r²SCAN", "program": "dft", "known_error": "In our tests on 21 metals, its reflectance near 633 nm missed the measured one by 4 percentage points in the median, but by 19 to 28 in copper, TiN and AuAl₂, and in an earlier test by 38 in VN."}, "notes": ["The spectrum is that of independent particles, without local fields or spin–orbit coupling. The free electrons' damping isn't calculated, but taken as 0.1 eV. The transitions between bands are smeared by 0.1 eV, and their lifetimes, which would smooth peaks and dips, are left out.", "A reflectance is a flat surface's at normal incidence, and the colour is that of its mirror reflection in daylight. They and ε are means over polarisations. The film is free-standing and has that mean ε, and the sunlight is AM1.5G. The sphere is far smaller than the wavelength, and a value for a range is a mean over photon energy.", "r²SCAN puts the filled d bands of Ag too high, so any transitions from them begin too low, in a true metal by some tenths of an eV.", "The lowest plasmon is taken as the first energy at which ε₁ rises through zero with an ε₂ under 2, or under 5 if that zero is sharp. The strongest peak of energy loss can lie far higher. Over 8 eV ε₁ often grazes zero, so the plasmon can be many eV wide, and another zero could have counted. Its energy hasn't been tested against measurement."], "structure": {"cell": {"a": 15.901, "b": 7.585, "c": 7.594}, "sites": [["Y", "4a", 0, 0, 0], ["Y", "16g", 0.1349, 0.1808, 0.325], ["Ag", "8d", 0.212, 0, 0], ["Ga", "8f", 0, 0.1189, 0.6195]], "relaxed_in": "r²SCAN", "starting_structure": "a calculated one from the Alexandria database"}, "values": {"unscreened_plasma_energy_of_free_electrons_eV": 2.14, "least_unscreened_plasma_energy_over_polarisations_eV": 1.65, "polarisation_of_plasmon_and_onset": "along c", "lowest_plasmon_eV": 12.65, "interband_onset_eV": null, "reflectance_percent": {"450 nm": 44, "550 nm": 51, "633 nm": 54, "650 nm": 55}, "permittivity_at_633_nm": {"ε1": -4.4, "ε2": 13}, "interband_ε2": {"0.5 eV": 57, "0.75 eV": 43, "1 eV": 37, "1.25 eV": 32, "1.5 eV": 21, "2 eV": 13, "3 eV": 8.6, "5 eV": 6.9}, "plasmonic_quality_−ε1/ε2_at_633_nm": 0.33, "colour_CIELAB": {"L*": 77, "a*": 0, "b*": 7, "C*": 7}, "sunlight_absorbed_by_an_opaque_piece_percent": 44, "daylight_through_a_10_nm_film_percent": 37, "width_of_hyperbolic_range_eV": 0.0, "absorption_of_a_small_sphere_in_water_um2_per_um3": {"400 to 700 nm": 25, "700 to 1350 nm": 6.0}, "mean_interband_ε2_from_800_to_2500_nm": 37}, "ground_state": {"method": "r²SCAN", "program": "dft", "energy_above_hull_meV_per_atom": 52, "magnetic_order": "none"}, "notes_on_the_results": {"notes": ["The free electrons' plasma energy is 2.14 eV (1.7 along a, 2.2 along b and 2.4 along c). The plasmon is given for light polarised along c, where the crystal conducts best. That polarisation's ε₁ first rises through zero at 0.99 eV, but with an ε₂ of 35 that is too damped to count as a plasmon. The lowest zero that is sharp, or has little loss, is the plasmon at 12.65 eV.", "Up to 8 eV, the mean ε₂ of the transitions between bands has a local peak of 7.4 at 5.4 eV. For light polarised along c, the ε₂ of the transitions between bands is already over 1 at 0.3 eV, the lowest energy that is looked at, so no onset is given. A clear window, in which it stays under 1 just above the plasmon, is looked for only where the plasmon lies under 5 eV.", "At 633 nm, by axis, ε is 0.81 + 11i along a, −6.4 + 14i along b and −7.7 + 15i along c. Depending on the polarisation, it reflects 43% along a, 59% along b and 61% along c, a contrast of 19 points by the unrounded values.", "The absorption of a small sphere of it in water has no strong, clear peak between 0.5 and 5 eV, but rises to 52 μm² per μm³ by 5 eV. The sphere's plasmon needs ε₁ near −3.5 and a small ε₂.", "From 1.86 eV to 3.10 eV, ε₁ is negative for one polarisation and positive for another, and that is the widest of several such stretches. But to count as hyperbolic it has to be larger in size than ε₂ in both, and no such range is 0.05 eV wide. Within that stretch it comes nearest at 2.84 eV, where ε is 3.3 + 9.2i along a, −2.0 + 8.3i along b and −3.1 + 6.6i along c."]}, "run_times": {"this_property": ["r²SCAN single point with independent-particle optics (18 atoms, 144 k-points, 36-point k-mesh for the optics, 296 bands, k·p interpolation between the k-points): 2.1 min on 16 vCPUs (Intel Xeon)."]}}